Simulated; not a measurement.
{"formula": "CaSO4·2H2O", "space_group": "C2/c", "property": "relaxed structure and formation energy", "method": {"name": "r²SCAN+rVV10", "program": "dft", "known_error": "On layered crystals in our tests, it missed measured formation enthalpies by 0.08 eV per atom and volumes by 1.9% on average. Its competing phases and elements may have used one too. Put on one zero, their energies agreed within 0.13 meV per atom in nine of ten, but about one magnetic run in fifty ended in another state."}, "notes": ["A learned potential took the relaxation's first steps, and DFT finished it. No distortion of lower symmetry was looked for, except any that an order of spins or orbitals brings, so the crystal may be unstable against one.", "The hull is built from a list of measured and predicted phases of these elements, in the same method. Most of those were relaxed by a learned potential and then loosely by DFT, which in a few left the potential's cell as it was.", "The formation energy leaves out zero-point energy, which matters with so much hydrogen.", "A label such as H1 counts that element's sites, in the structure's order.", "The formation energy is relative to fcc Ca, H₂ molecules, orthorhombic S₈ and O₂ molecules.", "The gap in r²SCAN+rVV10 is typically 20 to 30% too narrow, by our tests."], "caution": "Some of these results are doubtful; see the notes after them.", "values": {"formation_energy_eV_per_atom": -1.755, "energy_above_hull_meV_per_atom": 2, "cohesive_energy_eV_per_atom": 4.4, "band_gap_eV": 6.56, "gap_is_direct": false, "least_direct_gap_eV": 6.57, "density_g_per_cm3": 2.39, "volume_Å3_per_atom": 9.96, "magnetic_order": "none", "dimensions_of_bonding": 2, "is_polar": false, "nearest_neighbours_Å": {"H–O": 0.97, "S–O": 1.48, "Ca–O": 2.34}, "neighbours": {"Ca": "8 O at 2.34 to 2.53 Å", "H1 and H2": "1 O at 0.97 to 0.98 Å, facing 1 O at 1.81 to 1.83 Å (O–H···O 170 to 175°)", "S": "4 O at 1.48 Å", "O1": "1 S at 1.48 Å and 2 Ca at 2.36 and 2.51 Å", "O2": "1 S at 1.48 Å and 1 Ca at 2.53 Å", "O3": "2 H at 0.97 and 0.98 Å (106° apart) and 1 Ca at 2.34 Å"}, "lowest_mixture_of_other_formulas": [{"formula": "H2O", "space_group": "R-3", "share_of_atoms": 0.5, "formation_energy_eV_per_atom": -1.067, "structure_is_from": "the Materials Project"}, {"formula": "CaSO4", "space_group": "Cmcm", "share_of_atoms": 0.5, "formation_energy_eV_per_atom": -2.445, "structure_is_from": "the Materials Project"}], "energy_above_that_mixture_meV_per_atom": 2}, "measured": ["Measured at 300 K: a = 6.287 Å, b = 15.213 Å, c = 5.680 Å and β = 114.09° (Henry et al., Journal of Applied Crystallography, 2009; COD 2300258). The relaxed volume is 3.6% smaller. In the measured cell, the relaxed fractional coordinates put every atom within 0.10 Å of its measured place.", "The measured enthalpy of formation is −1.747 eV per atom, at 298 K, taken here to be of the form with space group C2/c (quoted by Skalamprinos et al., Journal of Thermal Analysis and Calorimetry, 2018).", "The measured bulk modulus is 42 GPa (quoted by Schmitt, Treatise on Geophysics, 2015).", "The measured isotropic shear modulus is 15.4 GPa (quoted by Schmitt, Treatise on Geophysics, 2015).", "The measured isotropic Poisson's ratio is 0.337 (assessed by Schmitt, Treatise on Geophysics, 2015).", "The measured longitudinal speed of sound is 5.2 km/s, from the elastic moduli and density (assessed by Schmitt, Treatise on Geophysics, 2015).", "The measured transverse speed of sound is 2.58 km/s, from the elastic moduli and density (assessed by Schmitt, Treatise on Geophysics, 2015).", "The measured heat capacity is 15.52 J/(K·mol of atoms), at 298 K (quoted on the web site chemister.ru).", "The measured standard entropy is 16.15 J/(K·mol of atoms), at 298.15 K (assessed by Robie and Hemingway, U.S. Geological Survey Bulletin 2131, 1995).", "The measured isotropic chemical shift of its Ca atoms is −19.1 ppm, relative to aqueous CaCl₂, by solid-state NMR, on a powder (Widdifield et al., 2014).", "The measured span of the chemical-shift tensor of its Ca atoms is 43 ppm, by solid-state NMR, on a powder (Widdifield et al., 2014).", "A measured enthalpy of formation is usually for about 298 K, and from the elements in their standard states. It includes zero-point motion and the heat that the compound and its elements take up from 0 K, which a calculated formation energy leaves out.", "Measured: density 2.3 g/cm³ (alabaster, massive).", "Measured: density 2.3 g/cm³ (alabaster).", "Measured: formation enthalpy -2022.6 kJ/mol for CaSO4(H2O)2 (selenite (gypsum), single crystal, 298 K).", "Measured: formation enthalpy -2021.1 kJ/mol for CaSO4(H2O)2 (gypsum, 298 K).", "Measured: formation enthalpy -483.42 kcal/mol for CaSO4(H2O)2 (selenite, 298 K).", "Measured: volume 10.28 Å³/atom (diffraction).", "Measured: volume 10.22 Å³/atom (150 K, diffraction).", "Measured: volume 10.32 Å³/atom (320 K, diffraction)."], "structure": {"cell": {"a": 6.224, "b": 15.019, "c": 5.647, "beta": 115.06}, "sites": [["Ca", "4e", 0, 0.1681, 0.25], ["H", "8f", 0.2366, 0.4133, 0.244], ["H", "8f", 0.2492, 0.0024, 0.5886], ["S", "4e", 0, 0.6731, 0.25], ["O", "8f", 0.0866, 0.2712, 0.5929], ["O", "8f", 0.2036, 0.3827, 0.9205], ["O", "8f", 0.2195, 0.0662, 0.5775]], "relaxed_in": "r²SCAN+rVV10", "before_relaxation": {"source": "a measured one from the Crystallography Open Database", "space_group": "C2/c", "cell": {"a": 6.287, "b": 15.213, "c": 5.68, "beta": 114.09}, "sites": [["Ca", "4e", 0, 0.1715, 0.25], ["H", "8f", 0.2434, 0.4102, 0.2422], ["H", "8f", 0.2436, 0.008, 0.5872], ["S", "4e", 0, 0.6726, 0.25], ["O", "8f", 0.0825, 0.2728, 0.5899], ["O", "8f", 0.1982, 0.3826, 0.9129], ["O", "8f", 0.2072, 0.0675, 0.5763]]}}, "notes_on_the_results": {"notes": ["Through its 8 O, Ca shares edges with 2 Ca and 2 S, and corners with 2 S. Through its 4 O, S shares edges with 2 Ca, and corners with 2 Ca.", "The strongest bonds, judged by their lengths, form layers, and the shortest contact between those is H–O at 1.83 Å. Between atoms other than H it is O–O at 2.80 Å.", "Learned potentials relaxed some other structures of this formula and put them higher, and DFT didn't calculate them, so one may still be lower.", "The relaxed crystal is itself among the listed phases, one from the Materials Project, and the Materials Project or the COD lists a sample in its space group.", "No moments survive from a start with parallel spins.", "The band gap is indirect, from a point near k = (0, 0.5, 0) to Γ. At their nearest, the two edges' k-points lie 0.21 Å⁻¹ apart. The least direct gap lies at Γ. Here k is in the reciprocal axes of the conventional cell."]}, "run_times": {"relaxation_and_ground_state": ["r²SCAN+rVV10 single point (24 atoms, 40 k-points, spin-polarised): 7 s on 16 vCPUs (AMD EPYC).", "r²SCAN+rVV10 relaxation, 2 runs (24 atoms): 15 s (40 k-points, 10 steps) and 19 s (192 k-points, 2 steps) on 16 vCPUs (AMD EPYC).", "r²SCAN+rVV10 single point with band energies, 2 runs (24 atoms, 40 k-points): 5 s (bands at 29 k-points) and 11 s (bands at 97 k-points) on 16 vCPUs (AMD EPYC).", "Together these used 15 vCPU-minutes."]}}